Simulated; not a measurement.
{"property": "how strain changes a hop's barrier", "host": "4H-SiC", "formula": "SiC", "defect": "an interstitial Sn", "symbol": "Sn_i", "method": "Plane-wave PAW DFT, in a supercell of 160 sites with one k-point away from Γ, Gaussian smearing of 0.01 eV and no symmetry, at 0 K and without vibrations, dispersion or spin–orbit coupling. The starts are the lowest form and the highest saddle of the lowest path for long-range travel that a search with elastic bands had found in r²SCAN, without strain and with an older build. r²SCAN relaxed the atoms to 0.005 eV/Å without strain, and to 0.01 at each strain of the series. The saddle, to twice those forces, came from a minimum-mode search that tested its curvature and order once but not its ends, and was mostly followed by relaxations across that mode and our own Newton steps along it. HSE06 and PBEsol each moved the atoms again, without strain. Each method has its own lattice and elastic constants, and its cutoff's middle is 450 eV in r²SCAN, 390 eV in HSE06 and 390 eV in PBEsol. Each relaxed cell was searched for lower electronic states. A strained one starts from the unstrained structure and magnetic order, so another form may come lower under strain. Dipoles come from the stress less the perfect supercell's, averaged over the defect's own symmetry.", "known_error": "This kind missed its check against measurements. The main methods missed five measured migration volumes, all small, by 93% of their mean size on average. Only one was in a host with a gap, germanium, where r²SCAN has the right sign but over twice the size. No saddle's anisotropy was checked. A migration volume can depend on the supercell's size, mostly in oxides and Ge. In r²SCAN a larger supercell changed 13 of 77 migration volumes by over 10% and 0.5 Å³, with a median of 19% among those. Ten of them were among the 32 in oxides, and two among the five in Ge.", "definitions": "Strain and stress are positive in tension. The conventional cell's a lies along x and its b in the plane of x and y, and tensors are listed as xx, yy, zz, yz, xz and xy. The elastic dipole is minus the formation energy's slope in the strain, with the atoms' chemical potentials fixed. The relaxation volume is that energy's slope in the pressure, where 1 Å³ is 6.24 meV/GPa. It's the crystal's change of volume at a fixed number of sites. An atom's listed neighbours are only its nearest, and may leave out bonds that are over about a tenth longer. The barrier is the saddle's energy over the lowest form's, which needn't lie beside it, and leaves out the defect's formation. The migration dipole is the saddle's less the mean over the lowest form's orientations, and a positive migration volume means that pressure raises the barrier. Under biaxial strain the crystal is a film on the named plane with a free face, and under uniaxial stress a bar along the named direction with free sides, both by linear elasticity. Slopes are for the printed orientation under each equivalent plane or direction. The series takes at each sign the one that lowers the energy most, as if the defect could turn, and does so for the form and the saddle separately, so it gives the easiest copy of this hop, which needn't be enough for long-range travel. The barrier's slopes hold only while a strain splits the lowest form's orientations by less than kT.", "notes": ["In its lowest form the added Sn has taken a site of Si, and the lattice nearby has made room for the Si that it ousted.", "In the search its energy depended noticeably on the supercell's size.", "This charge needn't be the stable one at a given Fermi level.", "The series changes the barrier by more than the margin at which the search met another saddle on this path, another form and another path's top. No such rival was strained, so at the larger strains this needn't be the barrier to travel.", "Without strain, one such path runs only within one plane, or any equivalent one, and the search found none as low that spreads further.", "At a biaxial strain of +2% in r²SCAN, the saddle may have changed its form, as an atom moved 0.54 Å and its energy is 254 meV lower than the stresses account for."], "host_crystal": {"space_group": "P6_3mc", "a_b_c_Å": {"r²SCAN": [3.078, 3.078, 10.077], "HSE06": [3.073, 3.073, 10.056], "PBEsol": [3.078, 3.078, 10.075]}, "volume_per_atom_Å3": {"r²SCAN": 10.33, "HSE06": 10.28, "PBEsol": 10.33}, "bulk_modulus_GPa": {"r²SCAN": 227, "HSE06": 233, "PBEsol": 222}, "elastic_constants_in_r²SCAN_GPa": {"C11": 524, "C12": 108, "C13": 51, "C33": 573, "C44": 172, "C66": 208}, "band_gap_eV": {"r²SCAN": 2.61, "HSE06": 3.15, "PBEsol": 2.12}, "gap_under_pressure_meV_per_GPa": {"r²SCAN": 2.2, "HSE06": 2.4, "PBEsol": 1.1}}, "lowest_form": {"charge": 0, "net_spin_μB": 0, "structure_in_r²SCAN": {"point_group_within_0.1_Å": "m", "in_words": "One Sn has 4 C at 2.08 to 2.10 Å, and lies on a site of Si, which in the perfect crystal has 4 neighbours at a mean 1.89 Å. One Si lies between the sites, with 1 C at 1.78 Å, 2 C at 1.95 to 1.98 Å, 1 Si at 2.11 Å and 3 Si at 2.28 to 2.41 Å. A second has the same distances. A site of Si, which in the perfect crystal has 4 neighbours at a mean 1.89 Å, is empty, with 2 C at 1.83 to 1.95 Å and 2 C at 2.13 Å from its middle.", "nearest_atoms_Å": ["Si -1.06 -0.28 0.79", "Si 1.05 -0.28 0.79", "Sn 0.00 1.17 -2.05", "C -1.77 -1.58 -0.20", "C 1.76 -1.58 -0.20", "C 0.00 1.19 0.05", "C -0.01 -0.62 2.43", "C 0.00 -0.81 -2.70", "C -1.71 2.15 -2.73", "C 1.71 2.15 -2.73", "Si -3.30 -0.60 0.48", "Si 3.29 -0.61 0.48", "Si 1.62 0.32 2.98", "Si -1.62 0.32 2.99", "Si -1.62 2.05 0.57", "Si 1.62 2.05 0.57"]}, "elastic_dipole_eV": {"r²SCAN": [55.2, 29.3, 22.8, 3.9, 0.0, 0.0], "HSE06": [55.5, 29.5, 22.9, 4.0, 0.0, 0.0], "PBEsol": [51.9, 28.2, 22.0, 3.8, 0.0, 0.0]}, "relaxation_volume_Å3": {"r²SCAN": 25.2, "HSE06": 24.7, "PBEsol": 24.5}}, "saddle": {"charge": 0, "net_spin_μB": 0, "structure_in_r²SCAN": {"point_group_within_0.1_Å": "1", "in_words": "One Sn lies between the sites, with 1 C at 2.03 Å, 1 Si at 2.21 Å, 1 C at 2.31 Å, 1 Si at 2.40 Å and 2 Si at 2.67 to 2.71 Å. One Si lies between the sites, with 3 C at 1.83 to 1.94 Å, 1 Sn at 2.21 Å and 1 Si at 2.35 Å. One C lies between the sites, with 3 Si at 1.83 to 1.95 Å and 1 Sn at 2.03 Å. A site of Si, which in the perfect crystal has 4 neighbours at a mean 1.89 Å, is empty, with 3 C at 2.14 to 2.22 Å from its middle. A site of C, which in the perfect crystal has 4 neighbours at a mean 1.89 Å, is empty, with 3 Si at 1.98 to 2.13 Å from its middle. The host's other largest moves are C by 0.37 Å, Si by 0.34 Å, C by 0.32 Å and Si by 0.31 Å.", "nearest_atoms_Å": ["Si -0.36 0.01 -2.06", "Sn 0.52 0.14 -0.04", "C -0.06 -0.06 1.90", "Si -0.06 -1.89 1.85", "C -1.83 -1.03 -1.72", "Si -1.64 0.86 1.82", "C -0.09 -0.04 -3.96", "C -0.13 1.90 -1.73", "Si 1.62 0.93 1.94", "C 1.68 -1.06 -1.64", "Si -1.84 -1.06 -3.54", "Si 3.06 -0.03 -0.84", "Si 1.49 2.54 -0.82"]}, "Bader_charges_and_volumes_in_r²SCAN": "Sn +0.19 e and 16.9 Å³; Si +2.62 e and 4.8 Å³; C -2.64 e and 14.0 Å³", "elastic_dipole_eV": {"r²SCAN": [31.6, 23.3, 54.8, 1.7, 9.1, -0.7], "HSE06": [31.0, 22.7, 55.5, 1.4, 9.5, -0.5], "PBEsol": [29.3, 21.4, 52.3, 1.0, 8.0, -1.3]}, "relaxation_volume_Å3": {"r²SCAN": 25.9, "HSE06": 25.2, "PBEsol": 24.8}}, "hop": {"largest_moves_between_its_ends": "Si by (1.4, -0.9, 0.4) Å, Sn by (-0.1, 0.1, 1.2) Å and C by (-0.6, -0.3, 0.8) Å", "barrier_eV": {"r²SCAN": 2.79, "HSE06": 2.79, "PBEsol": 2.44}, "migration_dipole_eV": {"r²SCAN": [-10.6, -18.9, 32.0, 1.7, 9.1, -0.7], "HSE06": [-11.5, -19.8, 32.6, 1.4, 9.5, -0.5], "PBEsol": [-10.8, -18.7, 30.2, 1.0, 8.0, -1.3]}, "migration_volume_Å3": {"r²SCAN": 0.7, "HSE06": 0.4, "PBEsol": 0.3}, "slopes_of_the_barrier": {"meV_per_%_of_biaxial_strain": {"(0 0 1)": {"r²SCAN": 353, "HSE06": 377, "PBEsol": 359}}, "meV_per_%_of_strain_under_uniaxial_stress": {"[1 0 0]": {"r²SCAN": 91, "HSE06": 99, "PBEsol": 92}, "[1 1 0]": {"r²SCAN": 173, "HSE06": 180, "PBEsol": 179}, "[0 1 0]": {"r²SCAN": 159, "HSE06": 169, "PBEsol": 150}}}, "classical_rates_with_an_assumed_prefactor_of_1e13_per_s": {"at_400_°C": {"log10_of_hops_per_s": {"r²SCAN": -7.9, "HSE06": -7.9, "PBEsol": -5.2}, "factor_at_1_GPa_of_pressure": {"r²SCAN": 0.93, "HSE06": 0.96, "PBEsol": 0.97}, "range_of_the_methods_in_decades": 2.7}, "at_1000_°C": {"log10_of_hops_per_s": {"r²SCAN": 1.9, "HSE06": 2.0, "PBEsol": 3.4}, "factor_at_1_GPa_of_pressure": {"r²SCAN": 0.96, "HSE06": 0.98, "PBEsol": 0.98}, "range_of_the_methods_in_decades": 1.4}}}, "agreement_of_the_methods": "Each of the defect's volumes and slopes has 3 methods. Of the 7 that aren't close to zero, they agree on every sign, and their range is a median 7% of the largest size.", "series_in_r²SCAN": {"hydrostatic_pressure": {"volume_change_%": [-1.5, 0.0, 1.5], "pressure_GPa": [3.51, 0.0, -3.3], "lowest_form": {"change_in_formation_energy_meV": [543, 0, -528], "mean_distance_from_Sn_to_its_4_nearest_C_Å": [2.079, 2.089, 2.098]}, "saddle": {"change_in_formation_energy_meV": [557, 0, -543], "mean_distance_from_Sn_to_its_1_nearest_C_Å": [2.023, 2.031, 2.04]}, "barrier_eV": [2.809, 2.795, 2.779]}, "biaxial_strain_on_(0 0 1)": {"strain_%": [-2.0, -1.0, 0.0, 1.0, 2.0], "stress_GPa": [-13.58, -6.51, 0.0, 5.98, 11.45], "volume_change_per_unit_strain": 1.82, "lowest_form": {"change_in_formation_energy_meV": [1626, 809, 0, -800, -1588], "mean_distance_from_Sn_to_its_4_nearest_C_Å": [2.066, 2.077, 2.089, 2.101, 2.113]}, "saddle": {"change_in_formation_energy_meV": [886, 444, 0, -466, -1430], "mean_distance_from_Sn_to_its_1_nearest_C_Å": [1.99, 2.007, 2.031, 2.055, 2.068]}, "barrier_eV": [2.054, 2.429, 2.795, 3.128, 2.953]}, "uniaxial_stress_along_[1 0 0]_unless_another_is_named": {"strain_%": [-1.0, 0.0, 1.0], "stress_GPa": [-5.12, 0.0, 4.86], "volume_change_per_unit_strain": 0.73, "lowest_form": {"direction": ["[1 1 0]", null, "[1 0 0]"], "change_in_formation_energy_meV": [232, 0, -476], "mean_distance_from_Sn_to_its_4_nearest_C_Å": [2.084, 2.089, 2.094]}, "saddle": {"direction": ["[1 1 0]", null, "[1 0 0]"], "change_in_formation_energy_meV": [141, 0, -240], "mean_distance_from_Sn_to_its_1_nearest_C_Å": [2.023, 2.031, 2.047]}, "barrier_eV": [2.704, 2.795, 3.03]}}, "run_times": ["r²SCAN relaxation and search for lower states of the perfect supercell, in the DFT code (160 atoms): 68 s on 8 vCPUs (AMD EPYC).", "r²SCAN relaxation and search for lower states, in the DFT code (161 atoms): 96 s on 8 vCPUs (AMD EPYC).", "r²SCAN relaxations and searches for lower states under strain of the perfect supercell, in the DFT code, 4 runs (160 atoms): 89 to 167 s each on 8 vCPUs (AMD EPYC).", "r²SCAN relaxations and searches for lower states under strain, in the DFT code (161 atoms): 1,355 s on 8 vCPUs (Intel Xeon).", "r²SCAN saddle search and search for lower states, in the DFT code (161 atoms): 322 s on 8 vCPUs (AMD EPYC).", "r²SCAN saddle searches and searches for lower states under strain, in the DFT code (161 atoms): 2,736 s on 8 vCPUs (Intel Xeon).", "HSE06 relaxation and search for lower states of the perfect supercell, in the DFT code (160 atoms): 23 s on one H100.", "HSE06 relaxation and search for lower states, in the DFT code (161 atoms): 1,582 s on 8 vCPUs (Intel Xeon).", "HSE06 saddle search and search for lower states, in the DFT code (161 atoms): 1,262 s on 8 vCPUs (AMD EPYC 9755).", "PBEsol relaxation and search for lower states of the perfect supercell, in the DFT code (160 atoms): 33 s on 8 vCPUs (AMD EPYC).", "PBEsol relaxation and search for lower states, in the DFT code (161 atoms): 73 s on 8 vCPUs (Intel Xeon).", "PBEsol saddle search and search for lower states, in the DFT code (161 atoms): 86 s on 8 vCPUs (Intel Xeon)."]}